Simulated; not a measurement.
{"formula": "Cd2Sn2AsP3", "space_group": "C2", "property": "point defect", "of": {"defect": "As on P's site", "site": ["P", "4c", 0.2505, 0.2596, 0.7409]}, "method": {"name": "HSE06 supercell at one k-point, with the atoms held where r²SCAN+rVV10 left them after a search in PBEsol, and corrected for its size", "program": "VASP 6.6.1, with our DFT code for the band gap and the permittivities, and pydefect 0.10.1 for the correction"}, "notes": ["Charges from +2 to −2 were calculated, in a supercell of 48 atoms whose images lie 11.1 Å apart. There, at one mean-value k-point, away from Γ, VASP relaxed 19 defect structures with PBEsol, and then, with r²SCAN+rVV10, the best at each charge that the defect held. A relaxation stops, often at its first step in the second functional, once it is predicted to gain under 4 meV more in the first or 8 meV in the second, and that gain is counted. One that runs out of steps may have up to 50 meV left. The size correction (after Kumagai and Oba) uses a static permittivity of 13.9 to 14.3 by axis. Of two sites it is on the one that is lowest at a charge of 0, by 0.02 eV in PBEsol. Its other charges were started only there, and on another site its levels may differ.", "An electron that might trap itself beside it wasn't sought. Only the nearest neighbours are listed, so longer bonds may be left out."], "caution": "The crystal's structure or ground state is in some doubt; see the notes after the results.", "structure": {"cell": {"a": 13.079, "b": 5.939, "c": 5.977, "beta": 116.97}, "sites": [["Cd", "4c", 0.1297, 0, 0.8697], ["Sn", "4c", 0.1256, 0.511, 0.3785], ["As", "2a", 0, 0.2561, 0], ["P", "2b", 0, 0.751, 0.5], ["P", "4c", 0.2505, 0.2596, 0.7409]], "relaxed_in": "r²SCAN+rVV10", "starting_structure": "a calculated one from the Open Quantum Materials Database"}, "values": {"host_band_gap_eV": 0.97, "stable_charges": [0], "transition_levels": []}, "ground_state": {"method": "r²SCAN+rVV10", "program": "our DFT code", "energy_above_hull_meV_per_atom": 2, "magnetic_order": "none"}, "notes_on_the_results": {"notes": ["VASP then ran HSE06 on one of the defect's structures and on the perfect cell, with the atoms held. Those are the states that were stable in r²SCAN or might become so, and the hybrid hasn't tested any other charge. The valence-band top is the perfect cell's highest level, moved by r²SCAN's step from its k-point to the true top, and the gap of 1.0 eV is HSE06's by our DFT code. These values leave out spin–orbit coupling, which narrows the ground state's gap by 0.02 eV.", "The defect is neutral at every Fermi level, with no level found in the gap. No positive state was found to be stable in the gap. No negative state was found to be stable in the gap.", "Counting from the valence-band top, the study from r²SCAN+rVV10's energies, in the same gap, has no level in the gap.", "At a charge of 0, it has 2 Sn at 2.59 Å and 2 Cd at 2.64 Å, where P had 2 Sn at 2.52 Å and 2 Cd at 2.57 Å.", "The remaining notes are on the crystal's structure and ground state.", "At its size, the gap in r²SCAN+rVV10 is typically 20 to 40% too narrow, by our tests, and can be under half the real one."], "on_the_method": {"known_error": "This sort of defect wasn't checked systematically, but donors' levels deeper than 0.1 eV were 0.3 eV from measured ones on average, and anion vacancies' 0.5 eV."}}, "run_times": {"this_property": ["Our DFT code, r²SCAN single point, 2 runs (8 atoms): 12 s (48 k-points) and 27 s (200 k-points) on 4 vCPUs.", "Our DFT code, r²SCAN single point with band energies, 2 runs (8 atoms, 128 k-points): 17 s (bands at 5 k-points) and 34 s (bands at 194 k-points) on 4 vCPUs (Intel Xeon 6975P-C).", "Our DFT code, HSE06 single point (8 atoms, 75 k-points): 68 s on 16 vCPUs (AMD EPYC).", "Our DFT code, r²SCAN single point with band energies (8 atoms, 5×5×5 k-mesh, bands at 4 k-points): 10 s on 4 vCPUs (Intel Xeon 6975P-C).", "Our DFT code, r²SCAN DFPT Γ-point phonons, permittivity and Born charges with their ground state (8 atoms, 200 k-points, further k-points of its own for the field's response): 20 min on 4 vCPUs (Intel Xeon Platinum 8259CL).", "pydefect, finite-size charge corrections, 16 runs: 2 to 5 s each on 4 vCPUs, summing to 50 s.", "Its runs, timed or not, include those on the perfect crystal, and the semilocal search for the defect's structures."]}}